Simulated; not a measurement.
{"formula": "MgZn4Co6O16", "space_group": "Cm", "property": "magnetic ground state among collinear orders", "method": {"name": "r²SCAN+U (U = 2.3 eV on Co)", "program": "dft", "known_error": "On oxides and halides with a U in our tests, it told rightly whether a magnet has a net moment or is an antiferromagnet in 158 of 184, missed measured ordered moments by 0.3 μB on average, and gave an order to 10 of 11 that really have none. Its competing phases and elements may have used any of our builds. Put on one zero, their energies agreed within 0.13 meV per atom in nine of ten, but about one magnetic run in fifty ended in another state."}, "notes": ["The moments are spins alone, and a site's is that within a sphere whose radius is about 0.4 of its atom's shortest bond.", "A label such as Co4 counts that element's sites, in the structure's order.", "In our tests on oxides, the gap in r²SCAN with a U missed measured ones by 0.5 eV on average, and was about as often too wide as too narrow.", "With a U, an order of the d orbitals can distort a crystal far more than it really does."], "caution": "Some of these results are doubtful; see the notes after them.", "values": {"magnetic_order": "ferromagnetic", "kind_of_order_is_decided_in_this_method": false, "net_moment_μB_per_formula_unit": 4.0, "magnetisation_T": 0.18, "site_moments_μB": {"Co4": 0.65, "Co1": 0.67, "Co2": 1.07, "O8": -0.12, "O7": -0.07, "O2": -0.09, "O11": 0.04, "O3": 0.03, "O9": 0.26, "O6": 0.26}, "list_of_orders": [{"order": "parallel spins", "energy_meV_per_magnetic_atom": 0}, {"order": "spins opposed in none of the Co4–Co4 pairs at 2.82 Å, none of the Co1–Co4 pairs at 2.86 Å, none of the Co2–Co4 pairs at 4.82 Å and all at 5.15 Å", "energy_meV_per_magnetic_atom": 0.0}, {"order": "spins opposed in none of the Co4–Co4 pairs at 2.82 Å, all of the Co1–Co4 pairs at 2.86 Å, none of the Co2–Co4 pairs at 4.82 Å and all at 5.15 Å", "energy_meV_per_magnetic_atom": 0.2}, {"order": "spins opposed in all of the Co4–Co4 pairs at 2.82 Å, none of the Co1–Co4 pairs at 2.86 Å, half of the Co2–Co4 pairs at 4.82 Å and half at 5.15 Å", "energy_meV_per_magnetic_atom": 17.0}]}, "structure": {"cell": {"a": 9.867, "b": 5.674, "c": 9.428, "beta": 90.08}, "sites": [["Mg", "2a", 0, 0, 0], ["Zn", "2a", 0.3302, 0, 0.0085], ["Zn", "2a", 0.3362, 0, 0.3897], ["Zn", "2a", 0.6631, 0, 0.4944], ["Zn", "2a", 0.6645, 0, 0.9016], ["Co", "2a", 0.1632, 0, 0.7072], ["Co", "2a", 0.8323, 0, 0.2251], ["Co", "4b", 0.0835, 0.2505, 0.2247], ["Co", "4b", 0.4143, 0.2514, 0.707], ["O", "2a", 0.1582, 0, 0.1108], ["O", "2a", 0.3303, 0, 0.6053], ["O", "2a", 0.4794, 0, 0.8256], ["O", "2a", 0.5197, 0, 0.3394], ["O", "2a", 0.6648, 0, 0.1123], ["O", "2a", 0.8399, 0, 0.611], ["O", "2a", 0.9972, 0, 0.8051], ["O", "2a", 0.9996, 0, 0.3245], ["O", "4b", 0.076, 0.2364, 0.6124], ["O", "4b", 0.2429, 0.2774, 0.3349], ["O", "4b", 0.2566, 0.2242, 0.8234], ["O", "4b", 0.4176, 0.2645, 0.115]], "relaxed_in": "r²SCAN+U (U = 2.3 eV on Co)", "starting_structure": "a calculated one from the Alexandria database"}, "ground_state": {"method": "r²SCAN+U", "program": "dft", "energy_above_hull_meV_per_atom": 141}, "notes_on_the_results": {"notes": ["By their coarse meshes of k-points, the list's energies can be several meV off.", "The crystal's structure is within 0.1 Å of space group P3m1.", "The crystal's relaxation began in space group P3m1 with 27 atoms in the primitive cell, and didn't keep that symmetry.", "The magnetic order is undecided, since the lowest states are too close to rank with confidence. One of them has opposed spins and no net moment, and the values are for another.", "This is the lowest state found from 27 collinear starts. The list's distances and energies, per magnetic atom, are from rougher runs with fewer k-points, on the structure relaxed from parallel spins. With the full k-points, and relaxed only where that promised a gain, the best other state lies within 0.1 meV per magnetic atom of it. The list leaves out further states, from +0.2 up. The atoms that count as magnetic here are 2/3 of the Co.", "The electrons with a U may settle in several states, and this is the lowest that a search found in this cell. The orbitals with a U have less symmetry than the starting structure, and the atoms were free to follow. A run that starts from free atoms' orbitals, with high parallel spins, ends instead in a metal with moments of 2.7 μB. That lies 199 meV per atom above the lowest state that a search of the orbitals finds, with both on a starting guess that a learned potential had relaxed and DFT hadn't."]}}